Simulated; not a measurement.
{"formula": "Sc3Cu2In4", "space_group": "C2/m", "property": "magnetic ground state among collinear orders", "method": {"name": "r²SCAN", "program": "dft", "known_error": "On metals with no moment on V to Ni or in an f shell in our tests, it told rightly whether a magnet has a net moment or is an antiferromagnet in 4 of 7, gave moments to 7 of 18 that have no magnetic order, and made weak magnets' moments several times too large. Its competing phases and elements may have used any of our builds. Put on one zero, their energies agreed within 0.13 meV per atom in nine of ten, but about one magnetic run in fifty ended in another state."}, "notes": ["The moments are spins alone, and a site's is that within a sphere whose radius is about 0.4 of its atom's shortest bond.", "A label such as Sc1 counts that element's sites, in the structure's order.", "The polarisation is averaged over about 0.1 eV."], "caution": "Some of these results are doubtful; see the notes after them.", "values": {"magnetic_order": "ferromagnetic", "kind_of_order_is_decided_in_this_method": true, "net_moment_μB_per_formula_unit": 1.31, "magnetisation_T": 0.085, "site_moments_μB": {"Sc1": 0.25, "Sc2": 0.26, "Cu": 0.03}, "spin_polarisation_at_fermi_level_percent": 4, "list_of_orders": [{"order": "parallel spins", "energy_meV_per_magnetic_atom": 0}, {"order": "spins opposed in none of the Sc2–Sc2 pairs at 3.16 Å, half of the Sc1–Sc2 pairs at 4.59 Å and all of the Sc2–Sc2 pairs at 4.64 Å", "energy_meV_per_magnetic_atom": 6.2}, {"order": "spins opposed in none of the Sc2–Sc2 pairs at 3.16 Å, all of the Sc1–Sc2 pairs at 4.59 Å and none of the Sc2–Sc2 pairs at 4.64 Å", "energy_meV_per_magnetic_atom": 7.2}, {"order": "spins opposed in all of the Sc2–Sc2 pairs at 3.16 Å, none of the Sc1–Sc2 pairs at 4.59 Å and none of the Sc2–Sc2 pairs at 4.64 Å (0.2 μB on only 1/3 of the Sc)", "energy_meV_per_magnetic_atom": 11.4}]}, "structure": {"cell": {"a": 10.337, "b": 4.636, "c": 8.592, "beta": 119.03}, "sites": [["Sc", "2a", 0, 0, 0], ["Sc", "4i", 0.3385, 0, 0.3349], ["Cu", "4i", 0.3937, 0, 0.7186], ["In", "4i", 0.0708, 0, 0.3918], ["In", "4i", 0.295, 0, 0.9432]], "relaxed_in": "r²SCAN", "starting_structure": "a calculated one from the Alexandria database"}, "ground_state": {"method": "r²SCAN", "program": "dft", "energy_above_hull_meV_per_atom": 49}, "notes_on_the_results": {"notes": ["By their coarse meshes of k-points, the list's energies can be several meV off.", "DFT often gives a metal weak moments that the real one lacks, so this one's may not be real.", "This is the lowest state found from 15 collinear starts. The list's distances and energies, per Sc, are from rougher runs with fewer k-points, on the structure relaxed from parallel spins. With the two compared states relaxed and with the full k-points, the best other state lies 6.0 meV per Sc higher. The list leaves out further states, from +12.6 up."]}}